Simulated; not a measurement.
{"defect": "a vacancy of O", "place": "0.3 Å into the Si from interface 1, squeezed Si(001) under SiO₂", "stack": "SiO₂ on squeezed Si(001)", "series": ["the vacancy at site 208 in a stack of SiO₂ on Si(001) (model 3), and in stacks of the same bonding, by the stack's biaxial strain"], "model": "The clean cell has 208 atoms and is 10.7 × 10.7 Å in the plane. It repeats 18 Å of Si and 12 Å of amorphous SiO₂, with no vacuum. In the plane the Si is squeezed by 1.5% from r²SCAN's lattice constant (a = 5.444 Å), and the oxide with it. The film is one small, fully bonded network of about 2.2 g/cm³, which stands in for the glass. The channel's atoms with one, two and three bonds to O number 2, 5 and 2 at interface 1, and 2, 5 and 0 at interface 2. The cell has the bonds of a model of SiO₂ on Si(001). That is one of 48 networks that were annealed by switching bonds under a model of springs, with six H atoms on chosen sorts of site. The learned potential PET-MAD relaxed the lowest, and r²SCAN chose among eight for a low energy, a clean gap, a small field in the channel and a usual density. The cell was aged until 47 anneals and pushes with PET-MAD proposed nothing that r²SCAN put 0.01 eV lower. r²SCAN then relaxed its atoms and its period. A real interface has many local structures, and this is only one. The disorder of so small a cell leaves a built-in field of about 0.5 V/nm in the film, in HSE06, which shifts its levels with depth.", "method": "Plane-wave PAW DFT in our DFT code, with waves that fade out about a cutoff of 510 eV and end at 561, the one k-point (¼, ¼, ¼) and 0.01 eV of Gaussian smearing. The meta-GGA r²SCAN and the screened hybrid HSE06 each relaxed all the atoms, at a fixed lattice. The learned potential PET-MAD, which knows no charge, relaxed 46 starts near this site and proposed 15 forms. Rough neutral single points, and then the relaxed states' orbitals, suggested which charges could be stable with the Fermi level between about -1.6 and 2.5 eV on HSE06's scale below. No charge past ±4 was tried, nor past ±2 in a cell that differs from the clean one only by an O atom or an added H. r²SCAN relaxed the likeliest forms, and some that were built by rule, with the charge +2, +1 or 0. In each charge that it held, it also relaxed any new form among the lowest two that another learned potential found from those forms and 32 or more distortions. That search had two rounds, whose starts and forms are counted together, repeats included. The second had more and other distortions, and handed up to twice as many forms to r²SCAN. HSE06 relaxed the lowest of them and further starts, with the charge 0. Each charge's lowest state was then solved again, in every functional, with a free spin and a search for lower electronic states. A charge counts only if it stays at the defect. Its periodic images are removed by this study's own solution of Komsa and Pasquarello's model, with a Gaussian charge and a fitted dipole between layers of calculated permittivity, lined up at the far atoms. As a check, HSE06 relaxed each state again in a cell of twice the area, without that search. A layer's band edges are calculated apart, in the same functional on a k-mesh, and lined up by the potential at its inner atoms. They are the bulk material's, and lack a thin layer's confinement, though a monolayer's are those of the lone sheet. A crystal's have r²SCAN's shift from spin–orbit coupling, which nothing else has, and a glass's lie in the tails of its bands. No energy has vibrations or temperature.", "known_errors": "Against 10 measured levels of dangling bonds at Si and SiC under SiO₂, HSE06 was 0.58 eV off on average (28% of the gap). That failed our check, as it did no better between like cases than predicting no change. On Si its +1/0 levels were on average 0.31 eV too low (28%), and its 0/−1 levels 0.13 eV too high (12%). On SiC those of a C adatom over a second-layer C, which may not be the measured centre, were 2.01 eV too high (62%). Against 46 measured levels of main-group defects in bulk crystals, placed in the middle of such stacks' channels, HSE06 gave a value for 43, and was 0.13 eV off on average (7% of the gap). That missed our marks, but beat predicting no change between like cases. Against 24 measured levels of transition metals placed likewise, HSE06 was 0.18 eV off on average (13% of the gap). That passed our check. Against 9 measured levels in insulators, which are less surely assigned, HSE06 gave a value for 7, and was 0.54 eV off on average (8% of the insulator's calculated gap), mostly too low. That missed our marks, but beat predicting no change between like cases. Against 36 measured valence offsets at insulators, HSE06 was 0.73 eV off on average (36% of their size), mostly too low. That missed our marks, but beat predicting no change between like cases. HSE06's isotropic hyperfine couplings were a median of 22% from 9 measured ones. That missed our marks, but beat predicting no change between like cases. A 4×4 k-mesh moved r²SCAN's formation energies of seven defects by up to 0.03 eV (about 1%) in a stack on Si that is 12 Å wide, and a Si vacancy's by 0.18 eV (about 5%) in one of 11 Å. The search for forms had one round unless the method says two, and it can miss a lower one, above all in a glass. After one round, a harder search put some charge over 0.1 eV lower in r²SCAN in 18 of 70 random defects, by 0.55 eV on average (19% of those formation energies) and up to 1.3. After two, a third round did so in 8 of 50 others, by 0.47 eV on average (23% of those formation energies) and up to 1.0. A state with fewer than two unpaired electrons had our DFT code's light search for lower electronic states, and its standard one lowered none of 180 such states. In 139 defects, VASP's r²SCAN levels on the same structures differed by 0.02 eV on average (0.8% of the first layer's HSE06 gap).", "notes": ["Other charges were tried only in r²SCAN, which gave none that HSE06 took up. This cell can't show a shallow level."], "conventions": "Edges, levels and orbitals count from each functional's own valence edge of Si, where that layer comes nearest to the defect. A formation energy has the Fermi level there, and exchanges atoms with O₂ molecules. Atoms keep their numbers in the clean stack. The near atoms' places count from the defect's centre, with z across the layers. Each is at its periodic image nearest that, so a bond may cross the cell's edge. An IAO charge is an atom's charge in our DFT code's intrinsic atomic orbitals.", "the_site_in_the_clean_stack_in_HSE06": {"atoms": [{"atom": "O208", "bonds_angstrom": ["Si 1.631", "Si 1.640"], "bond_angles_degrees": [141.0], "iao_charge": -0.88}], "distances_between_its_neighbours_angstrom": [3.08]}, "band_edges_eV": {"HSE06": {"Si": {"valence": 0.0, "conduction": 0.95}, "amorphous SiO₂": {"valence": -3.54, "conduction": 3.93}}, "HISS": {"Si": {"valence": 0.0, "conduction": 1.23}, "amorphous SiO₂": {"valence": -4.04, "conduction": 4.5}}, "TASK": {"Si": {"valence": 0.0, "conduction": 0.8}, "amorphous SiO₂": {"valence": -3.38, "conduction": 5.12}}, "r²SCAN": {"Si": {"valence": 0.0, "conduction": 0.58}, "amorphous SiO₂": {"valence": -2.97, "conduction": 3.4}}, "G₀W₀ from HSE06, in the bulk crystal, on HSE06's scale, with no like correction to the defect's levels": {"known_error": "G₀W₀'s edges aren't shown to be better than the hybrids'. It has no vertex terms or vibrations, its gap of Si is 1.41 eV, or 26% over the 1.12 measured at room temperature, and a start from r²SCAN made seven crystals' gaps 6 to 15% narrower.", "Si": {"valence": -0.55, "conduction": 0.68}}}, "lowest held charges as the Fermi level rises through the gap of Si": {"HSE06": ["0"], "HISS": ["0"], "TASK": ["0"], "r²SCAN": ["0"]}, "charge_states": [{"charge": "0", "formation_energy_eV": {"HSE06": 4.74, "HISS": 5.15, "r²SCAN": 4.92}, "in_HSE06": {"net_spin_moment_mu_B": 0, "atoms": [{"atom": "Si99", "bonds_angstrom": {"O190": 1.653, "Si92": 2.348, "Si91": 2.357, "Si98": 2.538}, "bond_angles_degrees": [99.1, 103.3, 107.3, 108.8, 111.2, 125.2], "iao_charge": 0.57, "iao_charge_in_the_clean_stack": 1.09}, {"atom": "Si98", "bonds_angstrom": {"O203": 1.655, "Si95": 2.277, "Si90": 2.309, "Si99": 2.538}, "bond_angles_degrees": [97.2, 103.1, 107.9, 109.7, 111.8, 127.0], "iao_charge": 0.56, "iao_charge_in_the_clean_stack": 1.06}], "distances_across_the_defect_angstrom": {"Si99–Si98": 2.54}, "new_bonds_angstrom": {"Si98–Si99": 2.54}, "largest_move_of_a_host_atom_angstrom": {"within 5 Å": 0.3, "beyond": 0.1}, "included_correction_for_periodic_images_eV": 0.0, "near_atoms_angstrom": {"Si98": [0.97, -0.77, -0.54], "Si99": [-1.05, 0.76, -0.54], "O203": [1.76, -1.38, 0.78], "O190": [-1.77, 1.38, 0.81], "O108": [-0.68, -2.93, -0.15], "Si90": [-0.01, -2.54, -1.66], "Si92": [-0.21, 2.48, -1.91], "Si95": [2.65, 0.17, -1.76], "O200": [1.64, 1.86, 2.11], "Si91": [-2.74, -0.21, -1.86], "Si84": [1.24, 1.27, -3.27], "Si105": [2.27, 2.89, 0.99], "Si81": [-1.46, -1.55, -3.25], "Si131": [-3.13, 1.95, 1.48], "Si123": [3.07, -2.09, 1.43], "Si100": [0.92, 3.96, -0.53], "Si103": [3.81, 1.52, -0.16]}}, "change of HSE06's formation energy in a cell of twice the area, eV": 0.0, "higher_forms_without_the_electronic_search": {"r²SCAN": [{"eV_higher": 1.11, "net_spin_moment_mu_B": 0, "new_bonds_angstrom": {"Si82–Si98": 2.52, "Si90–Si99": 2.36}, "broken_bonds_angstrom": {"Si82–Si90": 3.8}}]}}], "to_add_to_HSE06's_formation_energies_eV": {"with O from amorphous SiO₂ that is in equilibrium with the element Si": -4.29}, "charges_tried_and_not_held": {"r²SCAN": {"+2": "a hole lay in the stack's own filled states, wholly or in part", "+1": "a hole lay in the stack's own filled states, wholly or in part"}}, "agreement_of_the_functionals": {"formation_energies_of_one_sign": "1 of 1"}, "run_times": ["r²SCAN relaxation in our DFT code, 12 runs (207 to 208 atoms): 33 to 487 s each on 16 vCPUs (AMD EPYC, Intel Xeon).", "search of the defect's forms with the learned potential PET-MAD, 2 runs (207 atoms): 182 to 307 s each on 16 vCPUs (AMD EPYC, Intel Xeon).", "r²SCAN single point with a search for lower states in our DFT code, 2 runs (207 to 208 atoms): 86 to 128 s each on 16 vCPUs (AMD EPYC, Intel Xeon).", "r²SCAN rough single points on the proposed forms in our DFT code, 4 runs (207 atoms): 42 to 169 s each on 16 vCPUs (AMD EPYC, Intel Xeon).", "relaxations with a learned potential, and not DFT, 2 runs (207 atoms): 5 to 6 s each on one shared H100.", "HSE06 relaxation in our DFT code (208 atoms): 219 s on 16 vCPUs (AMD EPYC).", "HSE06 single point with a search for lower states in our DFT code, 2 runs (207 to 208 atoms): 24 s each on one H200.", "HSE06 relaxation in our DFT code, 3 runs (207 to 416 atoms): 17 to 33 s each on one H200.", "HISS single point with a search for lower states in our DFT code, 2 runs (207 to 208 atoms): 38 to 54 s each on one H200.", "TASK single point with a search for lower states in our DFT code, 2 runs (207 to 208 atoms): 69 to 220 s each on 16 vCPUs (AMD EPYC, Intel Xeon)."]}